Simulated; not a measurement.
{"formula": "HfMoO4", "space_group": "C2/m", "property": "dielectric response", "method": {"name": "r²SCAN+U (U = 2.7 eV on Mo) finite displacements for the vibrations and the Born charges, by forces and Berry phases, and HSE06 perturbation theory for the electronic permittivity, at 0 K, in its magnetic order and averaged over that order's domains", "program": "dft", "known_error": "In our tests of this method on magnetic insulators in which HSE06 gave a value, most of them with a U, the electronic permittivity was typically 5% from the measured one (12 crystals, whose mean errors reached 10%), and the static one typically 7% (15, many measured at room temperature, whose mean errors reached 21%), but no tested crystal had a moment on a 4d or 5d metal."}, "notes": ["Perturbation theory here doesn't take r²SCAN with spin, so the electronic permittivity is HSE06's, on the same structure.", "The indices and the reflectance, at normal incidence, hold well below the gap and above the vibrations, and the polarisability is by Clausius and Mossotti's relation. A single permittivity is a mean over directions, and the single index and the reflectance follow from the mean electronic permittivity. The principal indices are listed lowest first, and the birefringence is their spread.", "Tensors have x along a and y in the plane of a and b, and a Born tensor is that of the atom at its site's listed position, with a row for each direction of the field. An element's sites are numbered in the structure's order.", "The listed frequencies are harmonic, at Γ and transverse, with each degenerate set given once. Stability away from Γ wasn't calculated.", "The values leave out spin–orbit coupling.", "The remaining notes are on the crystal's structure and ground state.", "The gap in r²SCAN+U may be too narrow, but a U on Mo or W can also open a gap in a crystal that is really a metal.", "r²SCAN+U can choose the wrong magnetic order, or give one to a crystal that really has none.", "With a U, an order of the d orbitals can distort a crystal far more than it really does."], "caution": "The crystal's structure or ground state is in some doubt; see the notes after the results.", "structure": {"cell": {"a": 6.747, "b": 6.711, "c": 3.216, "beta": 91.38}, "sites": [["Hf", "2a", 0, 0, 0], ["Mo", "2d", 0, 0.5, 0.5], ["O", "4h", 0, 0.1975, 0.5], ["O", "4i", 0.3098, 0, 0.0119]], "relaxed_in": "r²SCAN+U (U = 2.7 eV on Mo)", "starting_structure": "a calculated one from the Alexandria database"}, "values": {"static_permittivity": 26.7, "electronic_permittivity": 5.34, "ionic_permittivity": 21.4, "refractive_index": 2.31, "principal_refractive_indices": [2.126, 2.246, 2.543], "birefringence": 0.417, "reflectance_below_the_gap": 0.157, "electronic_polarisability_Å3_per_formula_unit": 10.3, "static_permittivity_tensor": [[26.2, 0, 8.6], [0, 25.8, 0], [8.6, 0, 28.1]], "electronic_permittivity_tensor": [[4.64, 0, 0.47], [0, 5.05, 0], [0.47, 0, 6.34]], "born_charges_e": [{"site": "Hf", "mean": 5.95, "tensor": [[6.43, 0, 0.01], [0, 5.24, 0], [0.61, 0, 6.18]]}, {"site": "Mo", "mean": 5.37, "tensor": [[3.92, 0, 1.12], [0, 5.96, 0], [1.2, 0, 6.23]]}, {"site": "O1", "mean": -2.9, "tensor": [[-1.29, 0, -0.08], [0, -4.39, 0], [-0.18, 0, -3.01]]}, {"site": "O2", "mean": -2.76, "tensor": [[-3.89, 0, -0.49], [0, -1.21, 0], [-0.73, 0, -3.19]]}], "infrared_active_frequencies_cm-1": [119, 206, 215, 279, 299, 345, 448, 451, 507], "permittivity_that_each_adds": [1.16, 6.55, 3.09, 0.77, 1.85, 4.35, 1.97, 0.31, 1.31], "other_optical_frequencies_cm-1": [133, 385, 491, 508, 609, 795], "highest_polar_longitudinal_frequency_cm-1": 763}, "ground_state": {"method": "r²SCAN+U", "program": "dft", "energy_above_hull_meV_per_atom": 56, "magnetic_order": "antiferromagnetic"}, "notes_on_the_results": {"notes": ["Of the 21.4 that the ions add to the mean permittivity, 6.55 comes from the vibration at 206 cm⁻¹ (kinetic energy 56% O and 37% Hf), 4.35 from that at 345 cm⁻¹ (81% O and 15% Mo) and 3.09 from that at 215 cm⁻¹ (61% O and 34% Hf). The lowest vibration that adds 0.1 or more is at 119 cm⁻¹ (48% Mo, 41% Hf and 11% O), and adds 1.16. The polar vibrations' mean frequency, weighted by what each adds and taken over inverse squares, is 235 cm⁻¹.", "The lowest optical vibration's kinetic energy is 48% Mo, 41% Hf and 11% O, and the highest one's 100% O.", "The structure's symmetry forbids piezoelectricity.", "For comparison, the crystal was relaxed again and calculated wholly in PBEsol, with a U of 4.38 eV on Mo. Its volume there is 0.7% smaller. Its gap on the k-mesh is then 1.55 eV. That gives a mean electronic permittivity of 5.90 and a static one of 27.0, with the lowest vibration at 115 cm⁻¹. That relaxation, and any run in PBEsol with phonons or Berry phases, count in this record's times, but not in its values.", "The remaining notes are on the crystal's structure and ground state.", "The crystal's relaxation began in space group Cmmm with 6 atoms in the primitive cell, and didn't keep that symmetry.", "A U works against bonds between atoms of Mo or W, and favours moments in their place. In this crystal, atoms of Mo or W have moments, and their polyhedra share edges or faces. Not all such neighbours really bond. But if these do, their moments, their couplings and the gap may be false, and a form with shorter bonds may be more stable. An oxide may also seem much more stable than it is: of 36 with such moments, the U lowered the energy above the hull in 28, and by over 100 meV per atom in 11."]}, "run_times": {"this_property": ["r²SCAN+U finite-difference Γ-point phonons with their ground state (12 atoms, 96 k-points, spin-polarised): 4.3 min on 16 vCPUs (AMD EPYC).", "r²SCAN+U single point with Berry-phase polarisation, 19 runs (12 atoms, 162 k-points, spin-polarised): 16 to 30 s each on 16 vCPUs (AMD EPYC), summing to 6.7 min.", "HSE06 single point (12 atoms, 30 k-points, spin-polarised): 2.4 min on 16 vCPUs (AMD EPYC).", "HSE06 DFPT permittivity and Born charges with their ground state (12 atoms, 30 k-points, further k-points of its own for the field's response, spin-polarised): 17 min on 16 vCPUs (AMD EPYC).", "PBEsol+U single point, 4 runs (12 atoms, spin-polarised): from 9 s (32 k-points, light settings) to 17 s (70 k-points) on 4 vCPUs (AMD EPYC), summing to 50 s.", "PBEsol+U search for the lowest filling of the orbitals, 2 runs (12 atoms, 18 k-points, spin-polarised, light settings): 5 to 25 s each on 4 vCPUs (AMD EPYC).", "PBEsol+U relaxation, 2 runs (12 atoms, spin-polarised): 18 s (70 k-points, 8 steps) and 22 s (256 k-points, 2 steps) on 16 vCPUs (AMD EPYC).", "PBEsol+U single point with band energies, 3 runs (12 atoms, 256 k-points, spin-polarised): from 16 s (bands at 30 k-points) to 27 s (bands at 213 k-points) on 16 vCPUs (AMD EPYC), summing to 64 s.", "PBEsol+U DFPT Γ-point phonons, permittivity and Born charges with their ground state (12 atoms, 96 k-points, further k-points of its own for the field's response, spin-polarised): 97 s on 16 vCPUs (AMD EPYC).", "Together these used 9.1 vCPU-hours."]}}